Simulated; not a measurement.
{"formula": "SrCaZn2", "space_group": "Fm-3m", "property": "plasma frequency and Fermi velocity", "method": {"name": "r²SCAN", "program": "The DFT code and BoltzTraP2 26.3.1", "known_error": "In our tests on 28 metals, its plasma frequencies missed the measured ones by 13% in the median and were mostly too high, most of all in the magnets Fe and FeSn, at 1.7 and 2.6 times the measured."}, "notes": ["BoltzTraP2 interpolated the bands from 165 irreducible k-points. The sums over the Fermi surface are at 300 K, without spin–orbit coupling. The plasma frequency is Drude's, unscreened. All electrons are taken to have one mean free path λ, which isn't calculated. Correlations that make electrons heavier are left out."], "caution": "The crystal's structure or ground state is in some doubt; see the notes after the results.", "structure": {"cell": {"a": 7.55}, "sites": [["Sr", "4a", 0, 0, 0], ["Ca", "4b", 0.5, 0.5, 0.5], ["Zn", "8c", 0.25, 0.25, 0.25]], "relaxed_in": "r²SCAN", "starting_structure": "a calculated one from the Alexandria database"}, "values": {"plasma_frequency_eV": 5.19, "rms_fermi_velocity_1e5_m_per_s": 6.38, "resistivity_times_mean_free_path_1e-16_ohm_m2": 12.6}, "ground_state": {"method": "r²SCAN", "program": "dft", "energy_above_hull_meV_per_atom": 57, "magnetic_order": "none"}, "notes_on_the_results": {"notes": ["On their own k-mesh, these sums have 0.68 states per eV and atom at the Fermi level.", "The remaining notes are on the crystal's structure and ground state.", "Another structure of this formula, one from the Materials Project in space group Pmc2_1, lies 37 meV per atom below the crystal."]}, "run_times": {"this_property": ["r²SCAN single point with band energies, 5 runs (4 atoms, 432 k-points): from 8 s (bands at 35 k-points) to 24 s (bands at 320 k-points) on 4 vCPUs (Intel Xeon), summing to 76 s.", "BoltzTraP2, band interpolation and Boltzmann transport, 3 runs (4 atoms, 3 bands): from 9 s (35 irreducible k-points) to 10 s (165 irreducible k-points) on 4 vCPUs (Intel Xeon), summing to 28 s.", "Together these used 6.9 vCPU-minutes."]}}